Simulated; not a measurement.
{"formula": "SbO(AsO4)", "space_group": "P2_12_12_1", "property": "point defect", "of": {"defect": "interstitial Sb"}, "method": {"name": "r²SCAN supercell at one k-point, searched from several starting structures in PBEsol, corrected for its size, and set against HSE06's band edges", "program": "VASP 6.6.1, with our DFT code for the band edges and the permittivity, and pydefect 0.10.1 for the correction", "known_error": "This sort of defect wasn't checked systematically, but donors' levels deeper than 0.1 eV were 0.4 eV from measured ones on average, and anion vacancies' 0.6 eV; formation energies were 0.5 eV off for Schottky and Frenkel pairs, nearly all in halides, and a like calculation of neutral oxygen vacancies was 0.8 eV off."}, "notes": ["Charges from +3 to +1 were calculated, in a supercell of 56 atoms whose images lie 9.8 Å apart. There, at one mean-value k-point, away from Γ, VASP relaxed twelve defect structures with PBEsol, and then, with r²SCAN, the best at each charge that the defect held. A relaxation stops, often at its first step in the second functional, once it is predicted to gain under 4 meV more in the first or 8 meV in the second, and that gain is counted. One that runs out of steps may have up to 50 meV left. The size correction (after Kumagai and Oba) uses a static permittivity of 6.5 to 8.4 by axis.", "The remaining notes are on the crystal's structure and ground state.", "The gap in r²SCAN is typically 20 to 30% too narrow, by our tests."], "caution": "Some of these results are doubtful; see the notes after them.", "structure": {"cell": {"a": 4.923, "b": 8.789, "c": 9.215}, "sites": [["Sb", "4a", 0.1171, 0.152, 0.3972], ["As", "4a", 0.1069, 0.5291, 0.7879], ["O", "4a", 0.0503, 0.5011, 0.9675], ["O", "4a", 0.0797, 0.8243, 0.0283], ["O", "4a", 0.1778, 0.6123, 0.2454], ["O", "4a", 0.1869, 0.0201, 0.8061], ["O", "4a", 0.2226, 0.706, 0.7494]], "relaxed_in": "r²SCAN", "starting_structure": "a calculated one from the Materials Project"}, "values": {"host_band_gap_eV": 3.97, "stable_charges": [3, 1], "further_charges_may_be_stable": true, "transition_levels": [{"charges": "+3/+1", "above_valence_band_eV": 2.43, "below_conduction_band_eV": 1.54}], "formation_energy_with_fermi_level_at_valence_band_top_eV": {"+3": -5.04, "+2": -2.15, "+1": -0.18}, "formation_energy_with_fermi_level_in_mid_gap_eV": 0.92, "growth_for_these_energies": {"favours_the_defect": "most", "chemical_potentials_from_elements_at_0_K_eV": {"Sb": -1.75}, "in_equilibrium_with": ["solid As₂O₃ from the Materials Project", "solid SbO₂ from the Materials Project"]}, "opposite_growth": {"chemical_potentials_from_elements_at_0_K_eV": {"Sb": -2.71}, "in_equilibrium_with": ["O₂ gas at 1000 K and 1 bar", "solid As₂O₃ from the Materials Project"], "adds_to_formation_energy_eV": 0.96}, "capture_of_a_carrier": {"charge_before": 2, "captures": "electron", "zero_phonon_line_eV": 2.0, "relaxation_energy_eV": 1.37, "mean_phonon_energy_meV": 32, "huang_rhys_factor": 43.1, "classical_barrier_to_nonradiative_capture_eV": 0.07, "emission_peak_if_radiative_eV": null, "emission_width_at_300_K_eV": null}}, "ground_state": {"method": "r²SCAN", "program": "our DFT code", "energy_above_hull_meV_per_atom": 0, "magnetic_order": "none"}, "notes_on_the_results": {"notes": ["Aligned by the mean electrostatic potential, HSE06's valence-band top lies 0.89 eV below r²SCAN's, and its conduction-band bottom 0.34 eV above r²SCAN's, whose gap is 2.74 eV with the supercell's settings. These values leave out spin–orbit coupling, which hardly changes the ground state's gap. Unless it is said below, a deep level stays put while those edges move, so its depth changes by that edge's shift.", "The level (+3/+1) takes more than one electron at once (negative U), and there the charge +2 lies 0.46 eV higher.", "At a charge of +3, it has 5 O at 2.17 to 2.35 Å. At a charge of +1, it has 4 O at 1.96 to 2.38 Å, and one O atom has moved 1.0 Å off its site.", "From its element at 0 K, whatever else that would form, it costs 1.75 eV less.", "At a charge of +2 the defect can capture an electron from the conduction-band bottom, which frees 2.00 eV. The atoms then move, by 5.6 amu^½ Å in mass-weighted distance, and give 1.37 eV to phonons, so the emission peaks at 0.63 eV. Of that relaxation, 0.30 eV is the correction for the cell's size, mostly for the ions' polarisation beyond it. The motion and its forces are only those within the cell. By the forces that set off that motion, the phonons' mean energy is 32 meV, and so the Huang–Rhys factor is 43. That makes the band 0.49 eV wide at half its height in the cold, and 0.66 eV at 300 K. The two states' parabolas cross 0.07 eV up, which is the classical barrier to capture without light. Any error in HSE06's gap passes into these energies. This capture is at the level (+2/+1), 1.97 eV above the valence-band top and 2.00 eV below the conduction-band bottom. That isn't among the levels above, since the state at a charge of +2 misses being stable by 0.46 eV where it comes nearest. In that state, with one unpaired electron and 75% of the atoms' spin on one As and two O, it has 4 O at 2.07 to 2.40 Å. Stiff modes rule the phonons' mean energy, so the Huang–Rhys factor is a lower bound. By these energies so much of what the capture frees goes to phonons that it would hardly give light, so its peak and width are only for information. In our tests in GaN, this method's emission peaks were 0.15 to 0.9 eV too low.", "At a charge of +1 at least one starting structure didn't settle, or rearranged the whole cell, and is left out. No run was made at a negative charge, since the search stops where PBEsol shows no level of the defect's own for more electrons, so such a state isn't ruled out. The search stops at a charge of +3, though the defect has more electrons to lose. So a level may be missing, and the formation energy too high where the Fermi level is low. No search was made for a distortion that traps its electron on the host's atoms, and one so light is taken to stay free.", "No charge more negative than +1 was calculated. The defect may rearrange again to take more carriers, so which of those are stable isn't known.", "These numbers aren't settled, and are only for information. With the Fermi level at the valence-band top, the formation energy came out at 3.68 eV at a charge of 0. Counted from the valence-band top, the runs put the level (+1/0) at 3.86 eV.", "O₂ is taken as no richer than at 1000 K and 1 bar, and all else is at 0 K. With the Fermi level less than 1.68 eV above the valence-band top its energy is below zero, so it would form until it had pushed the Fermi level back.", "The size correction reaches 3.6 eV, so the energy at a charge of +3 and +2 is less sure. Each charge's spin was chosen at a k-point that splits degenerate levels, and in PBEsol unless another came close there, so a higher one may be the true one. Only its likeliest places were calculated, so a lower one may have been missed. Only the nearest neighbours are listed, so longer bonds may be left out. HSE06 often makes so wide a gap too narrow, by a few tenths of an eV or, in the widest, by over 2 eV, so levels may lie further from one edge or both than is given, and one just inside the true gap may be missed. The edges' error also passes into the formation energies of charged states, and of those with a shallow or localised carrier.", "The remaining notes are on the crystal's structure and ground state.", "Only estimates put some other structures of this formula higher, so one may still be lower. They rest partly on a stored DFT result in our DFT code's r²SCAN+rVV10, shifted by a fit to the scale of our DFT code's r²SCAN, and partly on a structure that a learned potential relaxed, and DFT didn't."]}, "run_times": {"this_property": ["Our DFT code, r²SCAN single point (28 atoms, 24 k-points): 16 s on 4 vCPUs (AMD EPYC).", "Our DFT code, HSE06 single point with band energies (28 atoms, 45 k-points, bands at 1 k-point): 3.5 min on 16 vCPUs (AMD EPYC).", "Our DFT code, r²SCAN single point with band energies (28 atoms, 54 k-points, bands at 4 k-points): 37 s on 4 vCPUs (AMD EPYC).", "Our DFT code, r²SCAN DFPT Γ-point phonons, permittivity and Born charges with their ground state (28 atoms, 54 k-points, further k-points of its own for the field's response): 2.5 min on 16 vCPUs (AMD EPYC).", "pydefect, finite-size charge corrections, 19 runs: 2 to 3 s each on 4 vCPUs (AMD EPYC), summing to 48 s.", "Its runs, timed or not, include those on the perfect crystal, and any on an element, but not those behind its hull of competing phases."]}}